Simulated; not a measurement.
{"material": "amorphous Co₆₃Zr₁₄Ta₁₂Fe₁₁", "nominal_atomic_percent": {"Co": 63.0, "Fe": 11.0, "Ta": 12.0, "Zr": 14.0}, "how_its_cells_were_made": "The learned potential PET-OMat-S 1.0 cooled 4 melts of about 100 atoms (starting temperature 1800 to 2000 K) at 14 to 16 K/ps, with its pressure corrected to DFT's, to 45% of their starting temperature, and then to 300 K in a few ps. VASP, in r²SCAN at one k-point, with collinear spin from a ferromagnetic start, then relaxed each glass's atoms and volume at 0 K. So fast a quench leaves more disorder than a real glass has, and the composition may really crystallise or unmix.", "cell": "Number 4 of 4. One cell's values scatter about the glass's.", "atoms_in_the_cell": {"Co": 64, "Fe": 11, "Ta": 12, "Zr": 14}, "structure": {"method": "A learned potential's quench, relaxed in r²SCAN by VASP.", "cubic_cell_side_angstrom": 11.038, "positions_angstrom": {"Co": [[1.56, 2.51, 7.44], [9.62, 7.8, 10.93], [3.67, 5.9, 7.3], [2.24, 4.73, 3.98], [9.56, 1.73, 0.27], [3.6, 0.86, 8.33], [10.61, 3.92, 7.75], [2.38, 3.78, 0.02], [9.29, 1.22, 4.81], [1.59, 4.7, 8.76], [6.6, 8.12, 8.44], [10.33, 6.35, 8.43], [7.44, 10.5, 8.91], [9.48, 5.52, 1.4], [3.52, 3.28, 2.08], [2.6, 4.15, 6.28], [10.11, 7.28, 3.94], [3.24, 8.29, 10.33], [6.6, 4.0, 9.73], [6.01, 5.71, 8.06], [0.32, 11.0, 0.35], [9.54, 3.35, 3.18], [2.49, 10.09, 5.46], [7.89, 7.32, 4.88], [1.98, 1.43, 1.05], [9.6, 4.11, 10.02], [10.85, 3.57, 0.96], [6.98, 1.1, 11.01], [1.5, 5.24, 1.66], [4.38, 7.85, 8.19], [8.0, 6.75, 7.2], [8.37, 4.67, 7.96], [8.12, 0.99, 2.41], [7.1, 8.34, 10.73], [9.98, 10.28, 6.65], [6.43, 8.98, 4.21], [10.92, 5.18, 3.48], [2.78, 9.54, 8.22], [0.48, 0.25, 5.25], [5.78, 4.36, 3.04], [2.63, 6.07, 10.77], [7.61, 9.17, 6.47], [9.78, 7.85, 6.24], [10.14, 11.02, 9.1], [8.05, 5.29, 3.4], [2.63, 7.76, 1.53], [5.96, 6.74, 3.55], [5.94, 1.36, 8.72], [4.44, 0.01, 4.33], [2.47, 10.96, 10.15], [5.39, 1.55, 6.38], [1.19, 0.11, 7.69], [6.57, 5.89, 1.2], [4.93, 4.25, 0.44], [0.68, 8.69, 7.41], [6.77, 0.23, 4.55], [10.35, 1.53, 7.22], [10.09, 9.44, 2.09], [2.08, 1.21, 3.87], [6.66, 3.2, 7.28], [2.95, 1.22, 6.15], [0.22, 5.71, 10.55], [5.78, 2.09, 2.25], [5.18, 8.07, 1.4]], "Fe": [[3.98, 5.94, 4.96], [1.85, 7.05, 3.75], [5.62, 7.44, 6.09], [3.78, 0.87, 2.39], [9.36, 5.33, 5.46], [3.56, 9.98, 0.97], [2.92, 7.98, 6.22], [0.56, 8.8, 4.99], [1.98, 7.05, 8.61], [8.82, 3.14, 6.28], [1.31, 3.09, 2.64]], "Ta": [[4.07, 8.52, 3.78], [3.94, 5.83, 2.24], [9.13, 8.69, 8.61], [8.99, 9.82, 4.31], [8.78, 10.32, 0.12], [6.55, 5.1, 5.59], [8.45, 2.08, 9.12], [8.11, 6.14, 10.08], [7.3, 2.68, 4.21], [0.18, 7.33, 1.7], [7.82, 0.67, 6.73], [5.12, 6.53, 10.25]], "Zr": [[4.21, 2.96, 4.6], [4.15, 3.57, 8.39], [5.08, 10.06, 6.7], [5.21, 9.93, 9.97], [0.89, 6.08, 6.18], [6.17, 10.47, 1.98], [1.62, 9.91, 2.64], [8.04, 7.79, 2.08], [10.61, 1.01, 2.6], [0.7, 2.16, 9.78], [4.4, 1.73, 10.95], [0.74, 8.92, 10.2], [0.35, 2.99, 5.16], [7.76, 3.46, 1.07]]}}, "density": {"method": "The volume that VASP's r²SCAN gave after the learned potential's quench.", "known_error": "Against 31 measured amorphous metals it was 3% high on average, and its root-mean-square error in a change was 9%.", "g_per_cm3": 9.67}}